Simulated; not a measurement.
{"formula": "PtScTaO6", "space_group": "P4_2nm", "property": "large polarons", "method": {"name": "r²SCAN, by Fröhlich's model and Feynman's solution of it, from the band masses, the Born charges and the vibrations at Γ", "program": "dft", "known_error": "In our tests on six simple semiconductors and halides, the electrons' coupling lay within 20% of the value that follows from measurements in five (listed by Devreese, arXiv:cond-mat/0004497) and was half of it in CuCl (whose measured phonon we took from memory), and holes, edges of d or f bands and compounds of Pb, Bi or Po weren't tested."}, "notes": ["Spin–orbit coupling is left out. Where an edge is made of the levels of Pt or Ta, other than s levels, it can change that carrier's mass severalfold, and the other values change with the mass.", "Masses are in electron masses, at the polar phonons' energy from each band edge, and α is the Fröhlich coupling. The model leaves out short-range forces, which can trap a carrier whatever its α.", "The remaining notes are on the crystal's structure and ground state.", "In our tests on compounds of Rh, Ir, Pd, Pt or Au with oxygen or a halogen, the gap in r²SCAN was typically 30 to 50% narrower than HSE06's, which may itself be too wide."], "caution": "Some of these results are doubtful; see the notes after them.", "values": {"electron_frohlich_coupling": 1.28, "electron_polaron_binding_meV": 95, "electron_polaron_mass_m_e": 0.91, "hole_frohlich_coupling": 2.86, "hole_polaron_binding_meV": 219, "hole_polaron_mass_m_e": null, "mean_longitudinal_polar_phonon_meV": 73}, "structure": {"cell": {"a": 4.707, "c": 9.396}, "sites": [["Pt", "2a", 0, 0, 0], ["Sc", "2a", 0, 0, 0.3295], ["Ta", "2a", 0, 0, 0.6619], ["O", "4c", 0.1857, 0.1857, 0.8305], ["O", "4c", 0.1994, 0.1994, 0.1618], ["O", "4c", 0.1997, 0.1997, 0.5096]], "relaxed_in": "r²SCAN", "starting_structure": "a calculated one from the Alexandria database"}, "ground_state": {"method": "r²SCAN", "program": "dft", "energy_above_hull_meV_per_atom": 53, "magnetic_order": "none"}, "notes_on_the_results": {"notes": ["ε∞ is 6.10 and ε₀ is 18.7, and 1/ε∞ − 1/ε₀, as a mean over directions, is 0.111. The longitudinal polar modes that screen most lie between 35 and 95 meV.", "Electrons, at Γ: the conductivity mass is 0.72, and α uses ⟨√m⟩² = 0.68. Summed over the polar modes, α is 1.28, and with a mean phonon of 73 meV the length √(ħ/2mω) is 8.7 Å. The polaron is bound by 95.0 meV, and its mass is 0.91.", "Holes, at M: the conductivity mass is 3.0, and α uses ⟨√m⟩² = 3.5, over 2 bands. Summed over the polar modes, α is 2.86, and with a mean phonon of 74 meV the length √(ħ/2mω) is 3.8 Å. The polaron is bound by 219 meV, and its mass is 6.2. With the band's anisotropy, the coupling adds to the polaron's mass, to first order, as α = 3.40 would in a round band. The bands' mixing, which is left out, would make the polaron heavier. By direction and band, the masses run from about 0.87 to 20 or more, so one mass stands for them only roughly. So heavy a carrier, with so short a length, may really be a small polaron, which this model doesn't describe. The band is no ellipsoid, and by a rough estimate its warping could change the polaron's mass by over a fifth. So the polaron's mass counts as no value.", "Each band within 0.12 eV of an edge is calculated out to 0.4 Å⁻¹ from it, and interpolated smoothly between the calculated directions. The conductivity mass is from the carriers' mean squared speed in those bands, by Boltzmann's weights. Their kT is set to two fifths of the phonons' energy, so that a parabolic band's current would be carried at that energy.", "For the coupling and the range of masses, a band is taken as a parabola in each direction, which understates α and the polaron's mass where it flattens further out. Where it doesn't reach the phonons' energy, the parabola is fitted where it comes nearest to that, and is rough. In the coupling, a split-off band counts by its Boltzmann factor at 300 K, or is left out if it's over 0.04 eV away and flat in some direction. A polaron's mass is the conductivity mass times the factor that Feynman's whole solution gives for the ellipsoid that best fits its band.", "With so narrow a calculated gap, ε∞ and a light band's mass can be far off, and the polarons' values with them."]}, "run_times": {"this_property": ["r²SCAN DFPT Γ-point phonons, permittivity and Born charges with their ground state (18 atoms, 64 k-points, further k-points of its own for the field's response): 74 s on 16 vCPUs (Intel Xeon).", "r²SCAN single point with band energies, 2 runs (18 atoms, 75 k-points, bands at 49 k-points): 49 to 51 s each on 4 vCPUs (Intel Xeon).", "Together these used 26 vCPU-minutes."]}}